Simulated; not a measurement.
{"formula": "NiRh2S2", "space_group": "Ibam", "property": "orbital make-up of the electronic states", "method": {"name": "r²SCAN, with Löwdin's projections of the states", "program": "our DFT code", "known_error": "In our tests on 61 crystals, our DFT code and VASP agreed within 0.05 eV on a centre and 1 point on a share nine times in ten, but another choice of orbitals often changes a share by 10 to 60% of itself, and typically moves a centre by 0.1 eV, or by 0.3 for an early metal's d and 0.7 for a metal's p."}, "notes": ["Our DFT code projects the states on free atoms' orbitals, made orthogonal by Löwdin's method, and our own script averages over energy, so counts and shares are approximate.", "A shell's centre is the mean energy of the middle 80% of its filled states, over all its element's atoms, and its marks are the means around their 10% and 90% points. Its count includes its share of the bonds, so a formally empty shell has one too.", "Energies are from the Fermi level, and states are counted down to −12 eV, or −17 for S 3p. A shell may have gaps between its marks, so its centre is a mean and needn't be a level. Weight in a distant band can pull a mark far out, and the centre too.", "Densities of states are of both spins, and are converged to about 5%, except beside narrow peaks and in dips. Those at the Fermi level are averaged over about 0.1 eV, so beside a steep edge they take in its tail.", "The rest of the states lies in shells that aren't named, such as most elements' outer s, or in no orbital, as between the atoms. Most metals' empty p shells aren't projected on, so their neighbours' counts and shares take in part of that weight."], "values": {"filled_shells": {"Ni 3d": {"electrons_per_atom": 8.8, "centre_eV": -2.33, "lower_mark_eV": -4.8, "upper_mark_eV": -0.9}, "Rh 4d": {"electrons_per_atom": 8.2, "centre_eV": -2.72, "lower_mark_eV": -6.2, "upper_mark_eV": -0.8}, "S 3p": {"electrons_per_atom": 4.3, "centre_eV": -5.91, "lower_mark_eV": -7.7, "upper_mark_eV": -1.8}}, "states_at_the_fermi_level_per_eV_per_atom": 0.24, "mean_states_per_eV_per_atom_in_ranges_from_the_fermi_level": {"−1.5 to 0 eV": 1.03, "−0.3 to 0 eV": 0.36, "0 to 0.3 eV": 0.36, "0 to 1.5 eV": 0.5}, "shares_at_the_fermi_level_percent": {"Rh 4d": 48, "S 3p": 22, "Ni 3d": 22, "the rest": 8}, "states_at_the_fermi_level_per_eV_per_atom_of_its_element": {"Ni 3d": 0.26, "Rh 4d": 0.29, "S 3p": 0.13}}, "structure": {"cell": {"a": 5.782, "b": 9.826, "c": 4.745}, "sites": [["Ni", "4a", 0, 0, 0.25], ["Rh", "8j", 0.1184, 0.3779, 0], ["S", "8j", 0.2301, 0.1424, 0]], "relaxed_in": "r²SCAN", "starting_structure": "a calculated one from the Alexandria database"}, "ground_state": {"method": "r²SCAN", "program": "our DFT code", "energy_above_hull_meV_per_atom": 109, "magnetic_order": "none"}, "notes_on_the_results": {"notes": ["Within 1.5 eV of the Fermi level the density of states, per eV and atom and averaged over about 0.1 eV, is highest (2.10) at −1.35 eV. Within 1.5 eV of the Fermi level it is lowest (0.23) at +0.05 eV."]}, "run_times": {"this_property": ["Our DFT code, r²SCAN single point with density of states (10 atoms, 8×8×8 k-mesh, 15×15×15 k-mesh for the density of states): 58 s on 16 vCPUs (Intel Xeon)."]}}